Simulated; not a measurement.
{"formula": "CuHPO4", "space_group": "R-3", "property": "electronic permittivity and Born charges", "method": {"name": "HSE06 perturbation theory, with the ions held, on the structure from r²SCAN, in its magnetic order", "program": "dft", "known_error": "In our tests of HSE06 on 15 magnetic insulators, beside four in which it gave no value or didn't finish, the electronic permittivity was typically 6% from the measured one, and no crystal's mean error was much over 10%, except in two compounds of Eu, whose values were 20 and 51% too high, but no tested crystal was molecular or hydrogen-bonded."}, "notes": ["The indices and the reflectance, at normal incidence, hold well below the gap and above the vibrations, and the polarisability is by Clausius and Mossotti's relation. A single permittivity is a mean over directions, and the single index and the reflectance follow from the mean electronic permittivity. The principal indices are listed lowest first, and the birefringence is their spread.", "Tensors have x along a and y in the plane of a and b, and a Born tensor is that of the atom at its site's listed position, with a row for each direction of the field. An element's sites are numbered in the structure's order.", "The structure's stability wasn't tested in HSE06.", "The remaining notes are on the crystal's structure and ground state.", "r²SCAN can choose the wrong magnetic order, or give one to a crystal that really has none."], "caution": "The crystal's structure or ground state is in some doubt; see the notes after the results.", "values": {"electronic_permittivity": 2.59, "refractive_index": 1.61, "principal_refractive_indices": [1.599, 1.599, 1.625], "birefringence": 0.026, "reflectance_below_the_gap": 0.054, "electronic_polarisability_Å3_per_formula_unit": 6.81, "electronic_permittivity_tensor": [[2.56, 0, 0], [0, 2.56, 0], [0, 0, 2.64]], "born_charges_e": [{"site": "Cu", "mean": 2.07, "tensor": [[2.27, 0.38, 0.2], [0.42, 1.62, -0.27], [0.24, -0.36, 2.32]]}, {"site": "H", "mean": 0.7, "tensor": [[1.03, 0.42, 0.13], [0.54, 0.7, 0.14], [0.07, 0.1, 0.38]]}, {"site": "P", "mean": 3.45, "tensor": [[3.27, -0.48, -0.15], [-0.9, 3.76, 0.25], [-0.3, -0.7, 3.33]]}, {"site": "O1", "mean": -1.62, "tensor": [[-1.01, 0, 0.13], [-0.09, -2.4, 0.34], [0.33, 0.71, -1.46]]}, {"site": "O2", "mean": -1.68, "tensor": [[-1.84, 0.77, 0.13], [1.01, -1.9, -0.42], [0.03, -0.2, -1.31]]}, {"site": "O3", "mean": -1.29, "tensor": [[-1.36, -0.53, 0.11], [-0.41, -1.45, 0.33], [0.12, 0.24, -1.06]]}, {"site": "O4", "mean": -1.63, "tensor": [[-1.72, 0.14, -0.34], [0.14, -0.99, -0.2], [-0.11, -0.28, -2.19]]}]}, "structure": {"cell": {"a": 16.051, "c": 6.656}, "sites": [["Cu", "18f", 0.0111, 0.2625, 0.1769], ["H", "18f", 0.0239, 0.8574, 0.2943], ["P", "18f", 0.0655, 0.4997, 0.2494], ["O", "18f", 0.0091, 0.6057, 0.7205], ["O", "18f", 0.025, 0.5658, 0.3095], ["O", "18f", 0.0464, 0.1788, 0.7263], ["O", "18f", 0.085, 0.234, 0.3632]], "relaxed_in": "r²SCAN", "starting_structure": "a measured one from the Crystallography Open Database"}, "ground_state": {"method": "r²SCAN", "program": "dft", "energy_above_hull_meV_per_atom": 0, "magnetic_order": "antiferromagnetic"}, "notes_on_the_results": {"notes": ["The remaining notes are on the crystal's structure and ground state.", "Without a U, the gap in r²SCAN of a compound with moments on an open d shell can be several times too narrow."]}, "run_times": {"this_property": ["HSE06 single point (84 atoms, 2×2×2 k-mesh, spin-polarised): 73 s on 16 vCPUs (AMD EPYC).", "HSE06 DFPT permittivity and Born charges with their ground state (84 atoms, 2×2×2 k-mesh, further k-points of its own for the field's response, spin-polarised): 41 min on 32 vCPUs (Intel Xeon).", "Together these used 22 vCPU-hours."]}}